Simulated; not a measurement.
{"formula": "ScPO4", "space_group": "I4_1/amd", "property": "dielectric response", "method": {"name": "r²SCAN perturbation theory, at 0 K", "program": "dft", "known_error": "In our tests against measurements, in r²SCAN, electronic permittivities under 5, in transition metals' compounds, were typically 10% off (4 crystals), and static ones under 20 were 4% off (85, mostly measured at room temperature)."}, "notes": ["The indices and the reflectance, at normal incidence, hold well below the gap and above the vibrations, and the polarisability is by Clausius and Mossotti's relation. A single permittivity is a mean over directions, and the single index and the reflectance follow from the mean electronic permittivity. The principal indices are listed lowest first, and the birefringence is their spread.", "Tensors have x along a and y in the plane of a and b, and a Born tensor is that of the atom at its site's listed position, with a row for each direction of the field.", "The listed frequencies are harmonic, at Γ and transverse, with each degenerate set given once. Stability away from Γ wasn't calculated.", "The remaining notes are on the crystal's structure and ground state.", "The gap in r²SCAN is typically 20 to 30% too narrow, by our tests."], "structure": {"origin_choice": 2, "cell": {"a": 6.591, "c": 5.793}, "sites": [["Sc", "4a", 0, 0.75, 0.125], ["P", "4b", 0, 0.25, 0.375], ["O", "16h", 0, 0.0698, 0.2066]], "relaxed_in": "r²SCAN", "starting_structure": "a measured one from the Crystallography Open Database"}, "values": {"static_permittivity": 11.0, "electronic_permittivity": 3.55, "ionic_permittivity": 7.46, "refractive_index": 1.88, "principal_refractive_indices": [1.84, 1.84, 1.967], "birefringence": 0.128, "reflectance_below_the_gap": 0.094, "electronic_polarisability_Å3_per_formula_unit": 6.9, "static_permittivity_tensor": [[10.2, 0, 0], [0, 10.2, 0], [0, 0, 12.7]], "electronic_permittivity_tensor": [[3.38, 0, 0], [0, 3.38, 0], [0, 0, 3.87]], "born_charges_e": [{"site": "Sc", "mean": 4.0, "tensor": [[3.93, 0, 0], [0, 3.93, 0], [0, 0, 4.13]]}, {"site": "P", "mean": 3.9, "tensor": [[3.49, 0, 0], [0, 3.49, 0], [0, 0, 4.72]]}, {"site": "O", "mean": -1.97, "tensor": [[-1.06, 0, 0], [0, -2.65, -0.57], [0, -0.45, -2.21]]}], "infrared_active_frequencies_cm-1": [273, 325, 353, 500, 642, 987, 1072], "permittivity_that_each_adds": [3.54, 2.59, 0.21, 0.13, 0.08, 0.63, 0.27], "other_optical_frequencies_cm-1": [125, 184, 231, 241, 261, 320, 327, 345, 430, 471, 562, 585, 663, 998, 1020, 1034, 1081], "highest_polar_longitudinal_frequency_cm-1": 1203}, "ground_state": {"method": "r²SCAN", "program": "dft", "energy_above_hull_meV_per_atom": 0, "magnetic_order": "none"}, "notes_on_the_results": {"notes": ["Of the 7.46 that the ions add to the mean permittivity, 3.54 comes from the vibration at 273 cm⁻¹ (kinetic energy 65% Sc and 28% O), 2.59 from that at 325 cm⁻¹ (60% Sc and 40% O) and 0.63 from that at 987 cm⁻¹ (59% O and 41% P). The polar vibrations' mean frequency, weighted by what each adds and taken over inverse squares, is 315 cm⁻¹.", "The lowest optical vibration's kinetic energy is 100% O, and the highest one's 62% O and 37% P.", "The structure's symmetry forbids piezoelectricity."]}, "run_times": {"this_property": ["r²SCAN DFPT Γ-point phonons, permittivity and Born charges with their ground state (12 atoms, 72 k-points): 73 s on 16 vCPUs (Intel Xeon)."]}}